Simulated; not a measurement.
{"formula": "GaV2O6", "space_group": "Cm", "property": "refractive index and optical absorption", "method": {"name": "r²SCAN+U by independent particles, moved to HSE06's gap, without excitons, local fields, phonons or spin–orbit coupling", "program": "dft", "known_error": "We have no test on magnets, and in our tests on 54 other crystals with direct gaps over 1.2 eV, it missed the refractive index measured below the gap by 3% on average."}, "notes": ["HSE06 can hold up moments and open a false gap in a compound that is really a metal, as many with one d electron or a mixed valence are.", "The onsets share the error of HSE06's gap. In our tests on seven magnetic oxides of Ti or V, HSE06's gap was 0.9 to 2.2 eV wider than the measured one.", "Coordinates of k are in the reciprocal axes of the conventional cell.", "The remaining notes are on the crystal's structure and ground state.", "r²SCAN+U can choose the wrong magnetic order, or give one to a crystal that really has none.", "A U can give moments to a compound with one d electron that really has none, as it does the metal SrVO₃, and VO₂, whose ions really pair."], "caution": "Some of these results are doubtful; see the notes after them.", "values": {"refractive_index_at_long_wavelengths": 2.16, "electronic_permittivity": 4.68, "refractive_index_at_589_nm": 2.24, "refractive_index_at_589_nm_by_polarisation": {"along b": 2.14, "at 12° from a": 2.24, "at 17° from c": 2.34}, "birefringence_at_long_wavelengths": 0.146, "birefringence_at_589_nm": 0.199, "abbe_number": null, "onset_of_direct_absorption_at_1_per_μm_eV": 1.93, "onset_above_band_gap_eV": 0.07, "onset_of_direct_absorption_at_10_per_μm_eV": 2.54, "direct_absorption_at_589_nm_per_μm": 2.2, "efficiency_of_an_ideal_solar_cell_0.5_μm_thick_by_direct_absorption_percent": 21.8}, "structure": {"cell": {"a": 9.727, "b": 3.32, "c": 6.966, "beta": 95.04}, "sites": [["Ga", "2a", 0, 0, 0], ["V", "2a", 0.2427, 0, 0.6736], ["V", "2a", 0.727, 0, 0.2939], ["O", "2a", 0.091, 0, 0.765], ["O", "2a", 0.1724, 0, 0.3825], ["O", "2a", 0.3676, 0, 0.8584], ["O", "2a", 0.5891, 0, 0.0893], ["O", "2a", 0.7854, 0, 0.5844], ["O", "2a", 0.8738, 0, 0.189]], "relaxed_in": "r²SCAN+U (U = 1 eV on V)", "starting_structure": "a calculated one from the Alexandria database"}, "ground_state": {"method": "r²SCAN+U", "program": "dft", "energy_above_hull_meV_per_atom": 77, "magnetic_order": "ferromagnetic", "kind_of_order_is_decided_in_this_method": false}, "notes_on_the_results": {"notes": ["Every transition is moved up by 1.26 eV, which makes the least direct gap 1.93 eV, as in HSE06. The band gap in HSE06 is 1.87 eV, and without phonons nothing is absorbed between the two.", "The transition across r²SCAN+U's least direct gap, at a point near k = (0, 0.52, 0), is weak: its Kane energy 2|p|²/m is 0.04 eV, as a mean over polarisations. No transition at that point up to 3.0 eV higher has a mean Kane energy of 1 eV.", "Some polarisation reaches 1 per μm at 1.93 eV, and at 2.48 eV all of them do, a spread of 0.55 eV.", "Up to 9 eV, the mean ε₂, smoothed, has peaks of 1.8 at 2.6 eV, 0.55 at 3.8 eV and 5.9 at 8.6 eV.", "Light of 589 nm lies above the direct gap, so the index there is the real part of a complex one, which we haven't tested and which can change fast with the wavelength. The mean index rises by 0.1088 from 656 to 486 nm, for an Abbe number of 11.4, which doesn't count, since the crystal absorbs at or near those wavelengths.", "Sunlight (AM1.5G) offers 17.8 mA/cm² above the band gap of 1.87 eV, of which a film 500 nm thick on a mirror, with no reflection at its front, absorbs 15.2. With only the radiative loss of a perfect absorber with that gap, a film's efficiency would be 21.8%. That is as uncertain as the absorption near the edge.", "The shift exceeds the gap that it corrects, so the strength of the absorption near the edge is uncertain. Where that absorption is strong, the index is uncertain too, even at long wavelengths. In a magnet one shift for all transitions is crude, and those within an ion's own shell, which colour many such crystals, are missing.", "The remaining notes are on the crystal's structure and ground state.", "The magnetic order is undecided, since the lowest states are too close to rank with confidence.", "The gap depends on the order: in r²SCAN+U and on the same k-points, another state, with opposed spins and no net moment, has a gap that is 0.08 eV wider."]}, "run_times": {"this_property": ["HSE06 single point with band energies (9 atoms, 60 k-points, bands at 5 k-points, spin-polarised): 97 s on 16 vCPUs (AMD EPYC).", "r²SCAN+U single point with independent-particle optics, 2 runs (9 atoms, 384 k-points, spin-polarised): 34 s (1 k-point for the optics, 22 empty bands) and 3.2 min (36 empty bands) on 16 vCPUs (Intel Xeon).", "Together these used 86 vCPU-minutes."]}}